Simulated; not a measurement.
{"conductor": "Cu (fcc)", "space_group": "Fm-3m (225)", "shape": "a free-standing (111) film", "atoms_in_the_bare_cut's_repeat": "Cu2", "nominal_thickness_nm_at_r²SCAN's_lattice": 0.41, "series": ["The (111) films of Cu (fcc)"], "about": "The ballistic conductance counts the channels that are open along the current, with the atoms at rest. It's the most that this perfect periodic structure could pass, with ideal contacts, and isn't a resistivity: a real line conducts far less once it's longer than a mean free path, and roughness can scatter its surface's states most.", "method": "Plane-wave PAW DFT in VASP, in r²SCAN, PBEsol and RPBE, at 450 eV, with the datasets Cu, about 15 Å of vacuum and no dipole correction. The structure is r²SCAN's, and in PBEsol and RPBE it's scaled evenly to that method's own bulk volume, without being relaxed again. The self-consistent run, which gives the work function, has a Gaussian smearing of 0.06 eV, and k-points that span 160 Å or more. In its fixed potential we took the bands and their slopes at 355 k-points in r²SCAN, on a mesh that is 2 times as fine near the Fermi level. Our own script then continued each level linearly across its cell of that mesh, found the chemical potential at 300 K, and averaged the number of open channels over the electrons' energies. The bulk's values are calculated likewise, along the same direction. The nominal thickness is that of a layer that holds the conductor's atoms at the bulk's mean volume for an atom. The excess energy is at 0 K, over as much of the bulk crystal as its atoms make. 1 fΩ m² is 10⁻¹⁵ Ω m², and one quantum is 77.5 µS.", "structure_found_by": "It's a flat cut through the crystal. It keeps r²SCAN's bulk lattice along its plane, in the shortest repeat. PBEsol relaxed all its atoms, both as cut and from a shaken start with no symmetry. The shaken one ended no lower, to within 3 meV, so r²SCAN then relaxed the other. Longer repeats and other packings weren't searched, so it needn't be the lowest form, and a real film might reconstruct or break up. r²SCAN's relaxation has 0.1 eV of smearing, and k-points that span 40 Å or more. With those it also tried a start with parallel moments and one with mixed signs. No moment of 0.1 μB stayed that lowers the cell by 3 meV, so the final runs start with no spin.", "tests": "Our sums gave free electrons' exact conductance within 1% in one, two and three dimensions, but they can miscount at a node or a small gap, usually upwards, unless the mesh there is very fine. Several metals' bulk conductances are within about 1% of those that a second code, our DFT code, gave by another method, and CoSi's and CuAl2's within 3%. A finer mesh moved most tested bulks' by at most about 1%. In seven films, of Cu, Ru, Mo, NiAl, MoP, CoSi and NbAs, a cutoff of 600 eV, 5 Å more vacuum, denser k-points or a finer mesh for the bands moved r²SCAN's conductance by at most 1.1%, its excess energy by 0.4% and its work function by 0.03 eV (0.7%). ", "lab_check": "The conductance hasn't been checked against measurements. The work functions missed our check, on 24 clean faces of ten elements, in films of 1.5 nm or more, against Derry, Kern and Worth's recommended values (as arXiv:1902.07811 quotes them). On average r²SCAN's were 0.28 eV (5.9%) off, PBEsol's 0.20 eV (4.2%) and RPBE's 0.41 eV (8.7%), mostly too low, where our mark was 5%. Their changes between faces were 38 to 43% off, against a mark of 35%, though about 89% had the right sign.", "results": {"r²SCAN": {"ballistic_conductance_along": {"[10-1]": {"in_quanta_of_2e2_over_h_per_nm_of_width": 6.95, "per_area_of_the_cross_section_per_fOhm_m2": 1.3, "the_bulk's_per_fOhm_m2": 1.17, "over_the_bulk's": 1.11, "quanta_with_the_chemical_potential_shifted_by_eV": {"-0.2": 6.37, "-0.1": 6.82, "+0.1": 7.1, "+0.2": 7.36}, "conductivity_over_the_bulk's_if_all_states_had_one_lifetime": 1.08}, "[1-21]": {"in_quanta_of_2e2_over_h_per_nm_of_width": 6.48, "per_area_of_the_cross_section_per_fOhm_m2": 1.22, "the_bulk's_per_fOhm_m2": 1.13, "over_the_bulk's": 1.08, "quanta_with_the_chemical_potential_shifted_by_eV": {"-0.2": 5.95, "-0.1": 6.36, "+0.1": 6.61, "+0.2": 6.84}, "conductivity_over_the_bulk's_if_all_states_had_one_lifetime": 1.08}}, "density_of_states_at_the_chemical_potential_per_eV_and_atom_of_the_conductor": 0.311, "the_bulk's_density_of_states": 0.282, "work_function_eV": 4.78, "excess_energy_eV_per_atom": 0.53, "excess_energy_per_nominal_surface_J_m2": 1.53}, "PBEsol": {"lengths_scaled_by": 0.9966, "ballistic_conductance_along": {"[10-1]": {"in_quanta_of_2e2_over_h_per_nm_of_width": 7.0, "per_area_of_the_cross_section_per_fOhm_m2": 1.32, "the_bulk's_per_fOhm_m2": 1.18, "over_the_bulk's": 1.11, "quanta_with_the_chemical_potential_shifted_by_eV": {"-0.2": 6.18, "-0.1": 6.83, "+0.1": 7.24, "+0.2": 7.48}, "conductivity_over_the_bulk's_if_all_states_had_one_lifetime": 1.08}, "[1-21]": {"in_quanta_of_2e2_over_h_per_nm_of_width": 6.52, "per_area_of_the_cross_section_per_fOhm_m2": 1.23, "the_bulk's_per_fOhm_m2": 1.14, "over_the_bulk's": 1.08, "quanta_with_the_chemical_potential_shifted_by_eV": {"-0.2": 5.78, "-0.1": 6.37, "+0.1": 6.74, "+0.2": 6.97}, "conductivity_over_the_bulk's_if_all_states_had_one_lifetime": 1.08}}, "density_of_states_at_the_chemical_potential_per_eV_and_atom_of_the_conductor": 0.329, "the_bulk's_density_of_states": 0.295, "work_function_eV": 4.86, "excess_energy_eV_per_atom": 0.551, "excess_energy_per_nominal_surface_J_m2": 1.61}, "RPBE": {"lengths_scaled_by": 1.0272, "ballistic_conductance_along": {"[10-1]": {"in_quanta_of_2e2_over_h_per_nm_of_width": 6.74, "per_area_of_the_cross_section_per_fOhm_m2": 1.23, "the_bulk's_per_fOhm_m2": 1.12, "over_the_bulk's": 1.1, "quanta_with_the_chemical_potential_shifted_by_eV": {"-0.2": 6.05, "-0.1": 6.6, "+0.1": 6.85, "+0.2": 6.93}, "conductivity_over_the_bulk's_if_all_states_had_one_lifetime": 1.08}, "[1-21]": {"in_quanta_of_2e2_over_h_per_nm_of_width": 6.3, "per_area_of_the_cross_section_per_fOhm_m2": 1.15, "the_bulk's_per_fOhm_m2": 1.07, "over_the_bulk's": 1.07, "quanta_with_the_chemical_potential_shifted_by_eV": {"-0.2": 5.67, "-0.1": 6.18, "+0.1": 6.41, "+0.2": 6.48}, "conductivity_over_the_bulk's_if_all_states_had_one_lifetime": 1.08}}, "density_of_states_at_the_chemical_potential_per_eV_and_atom_of_the_conductor": 0.337, "the_bulk's_density_of_states": 0.309, "work_function_eV": 4.56, "excess_energy_eV_per_atom": 0.394, "excess_energy_per_nominal_surface_J_m2": 1.08}}, "agreement_on_the_conductance_per_area": {"[10-1]": {"range_across_methods_as_percent_of_their_mean": 7, "it_is": "above the bulk's in every method"}, "[1-21]": {"range_across_methods_as_percent_of_their_mean": 6, "it_is": "above the bulk's in every method"}}, "inside_the_film": {"about": "In r²SCAN. The shares of the conductance along [10-1] weigh each state by its projections on the atoms' spheres, which favour d orbitals.", "layers": 2, "spacings_of_the_top_layers_in_the_bulk_and_here_A": [[2.064, 2.057]], "percent_of_the_conductance_by_layer_from_the_top": [["Cu", 50.0], ["Cu", 50.0]]}, "structure_in_r²SCAN": {"repeat_A": [[2.5284, 0.0, 0.0], [1.2642, 2.1896, 0.0]], "currents'_directions": {"[10-1]": [1.0, 0.0, 0.0], "[1-21]": [0.0, -1.0, 0.0]}, "atoms_A": [["Cu", 1.264, 0.73, 7.521], ["Cu", 0.0, 0.0, 9.579]]}, "run_times": ["r²SCAN relaxation of a bulk crystal, in VASP (1 atoms): 18 s on 16 vCPUs (AMD EPYC).", "r²SCAN bands of a bulk crystal, in VASP (1 atoms): 175 s on 16 vCPUs (AMD EPYC).", "PBEsol relaxation of a bulk crystal, in VASP, 2 runs (1 atoms): 5 to 10 s each on 16 vCPUs (AMD EPYC).", "PBEsol bands of a bulk crystal, in VASP (1 atoms): 83 s on 16 vCPUs (AMD EPYC).", "RPBE relaxation of a bulk crystal, in VASP, 2 runs (1 atoms): 6 to 14 s each on 16 vCPUs (AMD EPYC).", "RPBE bands of a bulk crystal, in VASP (1 atoms): 78 s on 16 vCPUs (AMD EPYC).", "PBEsol relaxation of a film, in VASP, 2 runs (2 atoms): 7 to 33 s each on 16 vCPUs (Intel Xeon).", "r²SCAN relaxation of a film, in VASP (2 atoms): 30 s on 16 vCPUs (Intel Xeon).", "r²SCAN single point of a film, in VASP, 2 runs (2 atoms): 44 to 54 s each on 16 vCPUs (AMD EPYC).", "r²SCAN bands of a film, in VASP (2 atoms): 238 s on 16 vCPUs (AMD EPYC).", "r²SCAN single point of a bulk crystal, in VASP (1 atoms): 626 s on 16 vCPUs (Intel Xeon).", "PBEsol bands of a film, in VASP (2 atoms): 145 s on 16 vCPUs (AMD EPYC).", "PBEsol single point of a bulk crystal, in VASP (1 atoms): 330 s on 16 vCPUs (AMD EPYC).", "RPBE bands of a film, in VASP (2 atoms): 109 s on 16 vCPUs (AMD EPYC).", "RPBE single point of a bulk crystal, in VASP (1 atoms): 251 s on 16 vCPUs (AMD EPYC)."]}